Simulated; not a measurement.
{"formula": "CaY2ScS4", "space_group": "P2/m", "property": "plasma frequency and Fermi velocity", "method": {"name": "r²SCAN", "program": "The DFT code and BoltzTraP2 26.3.1", "known_error": "In our tests on 28 metals, its plasma frequencies missed the measured ones by 13% in the median and were mostly too high, most of all in the magnets Fe and FeSn, at 1.7 and 2.6 times the measured."}, "notes": ["BoltzTraP2 interpolated the bands from 7033 irreducible k-points. The sums over the Fermi surface are at 300 K, without spin–orbit coupling. The plasma frequency is Drude's, unscreened. All electrons are taken to have one mean free path λ, which isn't calculated. Correlations that make electrons heavier are left out."], "structure": {"cell": {"a": 6.706, "b": 3.868, "c": 6.717, "beta": 109.3}, "sites": [["Ca", "1a", 0, 0, 0], ["Y", "1e", 0.5, 0.5, 0], ["Y", "1g", 0.5, 0, 0.5], ["Sc", "1f", 0, 0.5, 0.5], ["S", "2m", 0.2404, 0, 0.7399], ["S", "2n", 0.2463, 0.5, 0.2564]], "relaxed_in": "r²SCAN", "starting_structure": "a calculated one from the Alexandria database"}, "values": {"plasma_frequency_eV": 4.82, "rms_fermi_velocity_1e5_m_per_s": 6.67, "resistivity_times_mean_free_path_1e-16_ohm_m2": 15.0, "lowest_plasma_frequency_eV": 4.59, "highest_plasma_frequency_eV": 5.04, "resistivity_times_mean_free_path_along_best_axis_1e-16_ohm_m2": 14.0, "resistivity_times_mean_free_path_along_worst_axis_1e-16_ohm_m2": 16.2}, "ground_state": {"method": "r²SCAN", "program": "dft", "energy_above_hull_meV_per_atom": 41, "magnetic_order": "none"}, "notes_on_the_results": {"notes": ["The plasma frequency is 5.04 eV along b, 4.82 along a and 4.59 normal to the ab plane, with a root mean square of 4.82. On their own k-mesh, these sums have 0.41 states per eV and atom at the Fermi level.", "The resistivity times λ is 14.0 × 10⁻¹⁶ Ω m² along b, 15.0 at 7° from a and 16.2 at 7° from the normal to the ab plane, with a harmonic mean of 15.0."]}, "run_times": {"this_property": ["r²SCAN single point with band energies, 11 runs (8 atoms, 250 k-points): from 8 s (bands at 126 k-points) to 28 s (bands at 2,507 k-points) on 16 vCPUs (AMD EPYC), summing to 2.8 min.", "BoltzTraP2, band interpolation and Boltzmann transport, 4 runs (8 atoms, 4 bands): from 4 s (126 irreducible k-points) to 34 s (2,507 irreducible k-points) on 4 vCPUs (AMD EPYC), summing to 48 s.", "BoltzTraP2, band interpolation and Boltzmann transport (8 atoms, 4 bands, 7,033 irreducible k-points): 1.8 min on 32 vCPUs (AMD EPYC).", "Together these used 1.7 vCPU-hours."]}}